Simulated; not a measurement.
{"formula": "Fr3CrF6", "space_group": "Fm-3m", "property": "Bader charges", "method": {"name": "r²SCAN+U (U = 1 eV on Cr), with Bader's analysis of the density", "program": "our DFT code", "known_error": "In our tests on over 100 crystals, our DFT code's and VASP's mean charges of an element differed by 0.01 e in the median, and by about 0.3 e at most, in perchlorates, where our DFT code's match a calculation with all the electrons."}, "notes": ["A Bader charge is not an oxidation state: in a salt it's usually smaller, and in an alloy it also counts how the atoms share the space.", "Our own script averages the atoms' charges, and gives any maximum of the density on a bond between two like atoms of a non-metal or metalloid to those atoms.", "The values leave out spin–orbit coupling.", "The remaining notes are on the crystal's structure and ground state.", "Nearly all the compounds of Fr from which the hull is built are copies of like elements' compounds, so a missing competing phase is likelier than usual.", "In our tests on five chlorides and bromides, the gap in r²SCAN with a U was up to 1.5 eV too narrow. We have tested no fluoride, whose gap may be several eV too narrow.", "r²SCAN+U can choose the wrong magnetic order, or give one to a crystal that really has none."], "caution": "The crystal's structure or ground state is in some doubt; see the notes after the results.", "structure": {"cell": {"a": 9.582}, "sites": [["Fr", "4a", 0, 0, 0], ["Fr", "8c", 0.25, 0.25, 0.25], ["Cr", "4b", 0.5, 0.5, 0.5], ["F", "24e", 0.2996, 0, 0]], "relaxed_in": "r²SCAN+U (U = 1 eV on Cr)", "starting_structure": "a guess, made by putting other elements into another crystal's structure, with its cell estimated from like compounds, by learned potentials and a fit to DFT's volumes"}, "values": {"mean_charges_e": {"Fr": 0.93, "Cr": 2.05, "F": -0.81}, "mean_basin_volumes_Å3": {"Fr": 39.0, "Cr": 7.5, "F": 15.9}}, "ground_state": {"method": "r²SCAN+U", "program": "our DFT code", "energy_above_hull_meV_per_atom": 0, "magnetic_order": "ferromagnetic", "kind_of_order_is_decided_in_this_method": false}, "notes_on_the_results": {"notes": ["The remaining notes are on the crystal's structure and ground state.", "The magnetic order is undecided, since the lowest states are too close to rank with confidence.", "The gap depends on the order: in r²SCAN+U and on the same k-points, another state, with opposed spins and no net moment, has a gap that is 0.12 eV wider."]}, "run_times": {"this_property": ["Our DFT code, r²SCAN+U single point with Bader charges (10 atoms, 6×6×6 k-mesh, spin-polarised): 46 s on 4 vCPUs (Intel Xeon)."]}}